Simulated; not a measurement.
{"formula": "BaAu", "space_group": "Fm-3m", "property": "Bader charges", "method": {"name": "r²SCAN, with Bader's analysis of the density", "program": "our DFT code", "known_error": "In our tests on over 100 crystals, our DFT code's and VASP's mean charges of an element differed by 0.01 e in the median, and by about 0.3 e at most, in perchlorates, where our DFT code's match a calculation with all the electrons."}, "notes": ["A Bader charge is not an oxidation state: in a salt it's usually smaller, and in an alloy it also counts how the atoms share the space.", "Our own script averages the atoms' charges, and gives any maximum of the density on a bond between two like atoms of a non-metal or metalloid to those atoms.", "Electrons between the atoms, as in an electride, count as an atom's unless the density has a maximum there.", "The values leave out spin–orbit coupling."], "values": {"mean_charges_e": {"Ba": 1.26, "Au": -1.26}, "mean_basin_volumes_Å3": {"Ba": 29.8, "Au": 43.9}}, "structure": {"cell": {"a": 6.653}, "sites": [["Ba", "4a", 0, 0, 0], ["Au", "4b", 0.5, 0.5, 0.5]], "relaxed_in": "r²SCAN", "starting_structure": "a calculated one from the Open Quantum Materials Database"}, "ground_state": {"method": "r²SCAN", "program": "our DFT code", "energy_above_hull_meV_per_atom": 31, "magnetic_order": "none"}, "notes_on_the_results": {"notes": ["The remaining notes are on the crystal's structure and ground state.", "The crystal lies 31 meV per atom above another structure of this formula, a measured one (COD 1510584) in space group Pnma."]}, "run_times": {"this_property": ["Our DFT code, r²SCAN single point with Bader charges (2 atoms, 14×14×14 k-mesh): 7 s on 4 vCPUs (Intel Xeon)."]}}